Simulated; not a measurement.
{"formula": "SnGeTe2", "space_group": "Pm", "property": "pair of antisites", "of": {"defect": "Ge and Sn on each other's sites", "charge": 0}, "method": {"name": "r²SCAN+rVV10 supercell, relaxed in a fixed cell", "program": "dft", "known_error": "It wasn't checked against measurement; in seven tests a larger cell changed it by up to 0.34 eV, and may change it by more where the two atoms aren't neighbours or leave their sites."}, "notes": ["Two nearby atoms of unlike elements, from among Ge, Sn and Te, were exchanged in a supercell of 64 atoms that repeats every 12.5 Å, and all atoms were relaxed in the fixed cell.", "Only the neutral defect was calculated, though in a crystal with a gap a charged one may cost less.", "An element's sites are numbered in the order in which the structure lists them.", "The values leave out spin–orbit coupling.", "The remaining notes are on the crystal's structure and ground state.", "With spin–orbit coupling a gap in r²SCAN+rVV10 is usually too narrow, so it needn't be nearer the real one than the gap without."], "caution": "Some of these results are doubtful; see the notes after them.", "structure": {"cell": {"a": 4.478, "b": 4.32, "c": 6.234, "beta": 92.43}, "sites": [["Sn", "1a", 0, 0, 0], ["Ge", "1b", 0.4589, 0.5, 0.5198], ["Te", "1a", 0.0429, 0, 0.4858], ["Te", "1b", 0.5253, 0.5, 0.9706]], "relaxed_in": "r²SCAN+rVV10", "starting_structure": "an ordered model of a disordered alloy, made by putting other elements into a structure from the Materials Project or the Crystallography Open Database and relaxing it with the learned potential PET-OMat"}, "values": {"energy_to_exchange_two_nearby_atoms_eV": -0.09}, "ground_state": {"method": "r²SCAN+rVV10", "program": "dft", "energy_above_hull_meV_per_atom": 34, "magnetic_order": "none"}, "notes_on_the_results": {"notes": ["The cheapest pair is Ge–Sn (4.34 Å), whose exchange takes −0.09 eV. Since that is below zero, the crystal is lower with some atoms exchanged than in this order.", "The mean distance to the atoms that were nearest to each site goes from 2.84 to 3.03 Å with Sn on Ge's site (3 Te) and from 3.12 to 3.05 Å with Ge on Sn's site (6 Te, which end at 2.85 to 3.27 Å).", "The crystal's gap in r²SCAN+rVV10 is 0.14 eV, and the swap leaves no level deep in it, and no free electrons or holes.", "A learned potential (PET-OMat) gave DFT its first guesses, and found no other low minimum by pushing the atoms around this pair, leaving aside any in which it goes back. Also relaxed: Ge–Sn (4.66 Å), 0.01 eV higher; Ge–Sn (4.29 Å), 0.01 eV higher. Further pairs were relaxed only with that potential, which puts Ge–Te2 (2.81 Å), Ge–Te1 (2.85 Å), Sn–Te1 (3.03 Å) and 3 more higher, though it can misrank them.", "The remaining notes are on the crystal's structure and ground state.", "In r²SCAN+rVV10, a gap as narrow as this crystal's is often half the real one, or less."]}, "run_times": {"this_property": ["The learned potential PET-OMat, relaxations of a supercell with an antisite pair (64 atoms, 9 defect positions): 24 s on 16 vCPUs (Intel Xeon).", "r²SCAN+rVV10 relaxation in a fixed cell, 4 runs (64 atoms, 9 k-points): from 65 s (4 steps) to 96 s (5 steps) on 16 vCPUs (AMD EPYC), summing to 5.2 min.", "r²SCAN+rVV10 single point, 9 runs (64 atoms): from 88 s to 2.2 min (both of those: 9 k-points, spin-polarised) on 16 vCPUs (AMD EPYC), summing to 16 min.", "r²SCAN+rVV10 single point, 2 runs (4 atoms): 9 s (144 k-points) and 16 s (384 k-points) on 4 vCPUs (AMD EPYC).", "Together these used 5.7 vCPU-hours.", "Its runs, timed or not, include those on the perfect crystal."]}}